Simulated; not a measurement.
{"formula": "LaAs3O9", "space_group": "C222_1", "property": "relaxed structure and formation energy", "method": {"name": "r²SCAN", "program": "dft", "known_error": "On oxides and halides in our tests, it missed measured formation enthalpies by 0.07 eV per atom and volumes by 1% on average. Its competing phases and elements may have used any of our builds. Put on one zero, their energies agreed within 0.13 meV per atom in nine of ten, but about one magnetic run in fifty ended in another state."}, "notes": ["A learned potential took the relaxation's first steps, and DFT finished it. No distortion of lower symmetry was looked for, except any that an order of spins or orbitals brings, so the crystal may be unstable against one.", "The hull is built from a list of measured and predicted phases of these elements, in the same method. Most of those were relaxed by a learned potential and then loosely by DFT, which in a few left the potential's cell as it was.", "A label such as As1 counts that element's sites, in the structure's order.", "The formation energy is relative to double hcp La, black As (not its usual form) and O₂ molecules.", "The gap in r²SCAN is typically 20 to 30% too narrow, by our tests."], "caution": "Some of these results are doubtful; see the notes after them.", "values": {"formation_energy_eV_per_atom": -1.824, "energy_above_hull_meV_per_atom": 31, "cohesive_energy_eV_per_atom": 4.76, "band_gap_eV": 3.99, "gap_is_direct": true, "least_direct_gap_eV": 3.99, "density_g_per_cm3": 4.16, "volume_Å3_per_atom": 15.57, "magnetic_order": "none", "dimensions_of_bonding": 3, "is_polar": false, "nearest_neighbours_Å": {"As–O": 1.63, "La–O": 2.42}, "neighbours": {"La": "8 O at 2.42 to 2.78 Å [distorted LaO₈ triangular dodecahedron]", "As1 and As2": "4 O at 1.63 to 1.76 Å [AsO₄ tetrahedron, angles 99 to 119°]", "O1 and O3": "2 As at 1.74 to 1.76 Å (129 to 131° apart)", "O2 and O5": "1 As at 1.63 Å and 1 La at 2.42 to 2.43 Å", "O4": "1 As at 1.66 Å and 2 La at 2.52 and 2.78 Å"}, "lowest_mixture_of_other_formulas": [{"formula": "As2O5", "space_group": "P2_12_12_1", "share_of_atoms": 0.538, "formation_energy_eV_per_atom": -1.209, "structure_is_from": "the Materials Project"}, {"formula": "LaAsO4", "space_group": "P2_1/c", "share_of_atoms": 0.462, "formation_energy_eV_per_atom": -2.608, "structure_is_from": "the Materials Project"}], "energy_above_that_mixture_meV_per_atom": 31}, "structure": {"cell": {"a": 9.034, "b": 11.713, "c": 7.653}, "sites": [["La", "4a", 0.1201, 0, 0], ["As", "4a", 0.7478, 0, 0], ["As", "8c", 0.0188, 0.3241, 0.4561], ["O", "4b", 0, 0.3879, 0.25], ["O", "8c", 0.0097, 0.1868, 0.0471], ["O", "8c", 0.1339, 0.3874, 0.9391], ["O", "8c", 0.1485, 0.025, 0.6742], ["O", "8c", 0.1716, 0.3733, 0.5411]], "relaxed_in": "r²SCAN", "before_relaxation": {"source": "a guess, made by putting other elements into another crystal's structure, and relaxing or resizing it with learned potentials", "space_group": "C222_1", "cell": {"a": 8.993, "b": 11.708, "c": 7.672}, "sites": [["La", "4a", 0.1192, 0, 0], ["As", "4a", 0.7477, 0, 0], ["As", "8c", 0.019, 0.3236, 0.4559], ["O", "4b", 0, 0.3878, 0.25], ["O", "8c", 0.0086, 0.1861, 0.0498], ["O", "8c", 0.1341, 0.3866, 0.9385], ["O", "8c", 0.1485, 0.0262, 0.6741], ["O", "8c", 0.1723, 0.373, 0.5421]]}}, "notes_on_the_results": {"notes": ["Through its 8 O, La shares edges with 2 La and 1 As, and corners with 6 As. Through its 4 O, As1 shares an edge with 1 La, and corners with 2 La and 2 As (As–O–As 131°). Through its 4 O, As2 shares corners with 2 La and 2 As (As–O–As 129 to 131°).", "Learned potentials relaxed some other structures of this formula and put them higher, and DFT didn't calculate them, so one may still be lower. The nearest is in space group Cmcm, and is estimated to lie about 40 meV per atom higher.", "The relaxed crystal is itself among the listed phases, one built by analogy with a form of LaP₃O₉.", "No moments survive from a start with parallel spins.", "The band gap is direct, at Γ. The valence bands are as high at the zone-boundary point k = (0, 0, 0.5), to within 0.01 eV. Here k is in the reciprocal axes of the conventional cell."]}, "run_times": {"relaxation_and_ground_state": ["The learned potential PET-MAD, first guess at the structure, which DFT may not use (26 atoms): 14 s on 4 vCPUs (Intel Xeon).", "r²SCAN single point (26 atoms, 3×3×3 k-mesh, spin-polarised): 35 s on 4 vCPUs (AMD EPYC).", "r²SCAN single point (26 atoms, 96 k-points): 16 s on 16 vCPUs (AMD EPYC).", "r²SCAN relaxation (26 atoms, 3×3×3 k-mesh, 6 steps): 18 s on 16 vCPUs (AMD EPYC).", "r²SCAN single point with band energies (26 atoms, 3×3×3 k-mesh, bands at 57 k-points): 33 s on 16 vCPUs (AMD EPYC).", "r²SCAN single point with band energies (26 atoms, 3×3×3 k-mesh, bands at 15 k-points): 36 s on 4 vCPUs (AMD EPYC).", "Together these used 24 vCPU-minutes."]}}